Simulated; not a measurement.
{"formula": "Sc2Pd5Sn", "space_group": "Pbam", "property": "electric field gradients and quadrupole couplings", "method": {"name": "r²SCAN", "program": "our DFT code", "known_error": "In our tests on 74 crystals, 83 quadrupole couplings of various elements lay typically 10% from the measured ones, and within 25% four times in five, though small ones can be far off."}, "notes": ["The gradients are for atoms at rest. Vzz is the tensor's principal value of largest size. A coupling is the size of eQVzz/h, for the isotope's tabulated quadrupole moment Q (Stone, IAEA, INDC(NDS)-0833, 2021). A site's number counts its element's sites in the structure's order.", "Spin–orbit coupling is left out, which can move the gradients at and beside Sn. In our tests it moved some heavy elements' by next to nothing, and Bi's in Bi₂Se₃ by over half."], "caution": "Some of these results are doubtful; see the notes after them.", "structure": {"cell": {"a": 5.678, "b": 11.184, "c": 4.204}, "sites": [["Sc", "4g", 0.1835, 0.1414, 0], ["Pd", "2b", 0, 0, 0.5], ["Pd", "4g", 0.1995, 0.3851, 0], ["Pd", "4h", 0.0664, 0.7503, 0.5], ["Sn", "2d", 0, 0.5, 0.5]], "relaxed_in": "r²SCAN", "starting_structure": "a calculated one from the Alexandria database"}, "values": {"sites": {"Sc": {"Vzz_1e21_V_per_m2": -0.36, "asymmetry": 0.05, "Vzz_axis": "at 66° to its shortest bond (to Pd)", "isotope": "45Sc", "quadrupole_coupling_size_MHz": 1.89, "highest_NQR_line_MHz": 0.406}, "Pd1": {"Vzz_1e21_V_per_m2": -7.09, "asymmetry": 0.28, "isotope": "105Pd", "quadrupole_coupling_size_MHz": 113, "highest_NQR_line_MHz": 33.4}, "Pd2": {"Vzz_1e21_V_per_m2": -3.93, "asymmetry": 0.45, "isotope": "105Pd", "quadrupole_coupling_size_MHz": 62.8, "highest_NQR_line_MHz": 18.2}, "Pd3": {"Vzz_1e21_V_per_m2": -5.37, "asymmetry": 0.69, "isotope": "105Pd", "quadrupole_coupling_size_MHz": 85.7, "highest_NQR_line_MHz": 23.9}, "Sn": {"Vzz_1e21_V_per_m2": 7.89, "asymmetry": 0.7}}}, "ground_state": {"method": "r²SCAN", "program": "our DFT code", "energy_above_hull_meV_per_atom": 47, "magnetic_order": "none"}, "notes_on_the_results": {"notes": ["Among the atoms of Sc, Vzz lies along 2 different directions.", "The gradient at Pd1, Pd2 and Pd3 is what is left of large parts that cancel. In our repeats of gradients over 0.3 × 10²¹ V/m² that passed our other checks, our DFT code's and VASP's sizes differed by over a quarter at 3 of 36 sites of Pd and 12 of 55 of Pt.", "At Pd1, Pd2, Pd3 and Sn, a coarser mesh of k-points may change the gradient by up to a quarter, or by 0.04 × 10²¹ V/m² where it is small."]}, "run_times": {"this_property": ["Our DFT code, r²SCAN single point with electric field gradients, 2 runs (16 atoms): 17 s (378 k-points) and 22 s (704 k-points) on 16 vCPUs (AMD EPYC)."]}}